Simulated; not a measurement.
{"formula": "Ag2Au8Zn3", "space_group": "Cmmm", "property": "electric field gradients and quadrupole couplings", "method": {"name": "r²SCAN", "program": "dft", "known_error": "These runs use's own PAW data, which differ from the ground state's."}, "notes": ["The gradients are for atoms at rest. Vzz is the tensor's principal value of largest size. A coupling is the size of eQVzz/h, for the isotope's tabulated quadrupole moment Q (Stone, IAEA, INDC(NDS)-0833, 2021). A site's number counts its element's sites in the structure's order.", "Spin–orbit coupling is left out, which can move the gradients at and beside Au. In our tests it moved some heavy elements' by next to nothing, and Bi's in Bi₂Se₃ by over half."], "caution": "Some of these results are doubtful; see the notes after them.", "values": {"sites": {"Ag": {"Vzz_1e21_V_per_m2": -5.87, "asymmetry": 0.55}, "Au1": {"Vzz_1e21_V_per_m2": -11.9, "asymmetry": 0.93, "Vzz_axis": "along c", "isotope": "197Au", "quadrupole_coupling_size_MHz": 157, "highest_NQR_line_MHz": 89.2}, "Au2": {"Vzz_1e21_V_per_m2": -21.6, "asymmetry": 0.24, "Vzz_axis": "along c", "isotope": "197Au", "quadrupole_coupling_size_MHz": 286, "highest_NQR_line_MHz": 144}, "Au3": {"Vzz_1e21_V_per_m2": -10.7, "asymmetry": 0.95, "Vzz_axis": "towards a neighbouring Zn", "isotope": "197Au", "quadrupole_coupling_size_MHz": 141, "highest_NQR_line_MHz": 80.4}, "Zn1": {"Vzz_1e21_V_per_m2": 5.95, "asymmetry": 0.76, "isotope": "67Zn", "quadrupole_coupling_size_MHz": 17.5, "highest_NQR_line_MHz": 4.83}, "Zn2": {"Vzz_1e21_V_per_m2": 3.7, "asymmetry": 0.28, "isotope": "67Zn", "quadrupole_coupling_size_MHz": 10.9, "highest_NQR_line_MHz": 3.22}}}, "structure": {"cell": {"a": 7.189, "b": 14.621, "c": 4.471}, "sites": [["Ag", "4i", 0, 0.234, 0], ["Au", "4j", 0, 0.1188, 0.5], ["Au", "4j", 0, 0.3477, 0.5], ["Au", "8p", 0.2118, 0.397, 0], ["Zn", "2a", 0, 0, 0], ["Zn", "4h", 0.2886, 0, 0.5]], "relaxed_in": "r²SCAN", "starting_structure": "a calculated one from the Alexandria database"}, "ground_state": {"method": "r²SCAN", "program": "dft", "energy_above_hull_meV_per_atom": 89, "magnetic_order": "none"}, "notes_on_the_results": {"notes": ["By Löwdin's projections in the DFT code, Au1's d orbitals hold 9.81 electrons, and dxy + dx²−y² − (dxz + dyz)/2 − dz² is +0.02, with z along the axis of Vzz; Au2's d orbitals hold 9.79 electrons, and dxy + dx²−y² − (dxz + dyz)/2 − dz² is +0.03, with z along the axis of Vzz; Au3's d orbitals hold 9.78 electrons, and dxy + dx²−y² − (dxz + dyz)/2 − dz² is +0.03, with z along the axis of Vzz. These counts move charge from anions to cations, so they compare only between sites with like neighbours, and to about 0.03 electron. A positive imbalance makes Vzz more positive, but uneven p orbitals, which aren't counted, often outweigh it.", "The gradient at Au1, Au2 and Au3 is less sure than the known error says. Those of linear gold(I) were 11 to 38% too small, and those of square-planar gold(III) up to 1.9 mm/s off, most of all where the measured one is near zero.", "At Ag, Zn1 and Zn2, a coarser mesh of k-points may change the gradient by up to a quarter, or by 0.04 × 10²¹ V/m² where it is small.", "Where the asymmetry is near 1, Vzz's sign and axis say little.", "The remaining notes are on the crystal's structure and ground state.", "Started from a learned potential's guess instead, DFT relaxes the crystal into another form, with space group Cmmm and 18.57 Å³ per atom, which is 5 meV per atom lower, and which the energy above the hull doesn't count."]}, "run_times": {"this_property": ["r²SCAN single point with electric field gradients (13 atoms, 840 k-points): 2.1 min on 4 vCPUs (Intel Xeon).", "r²SCAN single point with electric field gradients on a coarser k-mesh as a check (13 atoms, 384 k-points): 94 s on 4 vCPUs (Intel Xeon).", "r²SCAN single point (13 atoms, 384 k-points): 26 s on 16 vCPUs (Intel Xeon).", "Together these used 22 vCPU-minutes."]}}